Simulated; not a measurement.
{"formula": "SbPO2F6", "space_group": "P-1", "property": "Mössbauer parameters", "of": {"nucleus": "121Sb"}, "method": {"name": "r²SCAN+rVV10", "program": "dft", "known_error": "In our tests its isomer shifts missed 16 measured ones by 0.5 mm/s on average, and its quadrupole couplings missed 83 measured ones of various elements, three of them Sb's, by 10% in the median."}, "notes": ["The parameters are for atoms at rest. Velocities are for the γ ray of 37.13 keV. The coupling is eQVzz, for the ground level's tabulated quadrupole moment Q of −543 mb (Stone, IAEA, INDC(NDS)-0833, 2021).", "The isomer shift is against InSb, from the density at the nucleus by a straight line that is fitted to the measured shifts of 16 sites. In our tests that line put InSb itself at +0.47 mm/s, and not at zero. How well it ranks similar crystals hasn't been tested.", "Spin–orbit coupling is left out, which can move the gradients at and beside Sb. In our tests it moved some heavy elements' by next to nothing, and Bi's in Bi₂Se₃ by over half.", "The remaining notes are on the crystal's structure and ground state.", "In a crystal of molecules, the gap in r²SCAN+rVV10 was typically 35 to 45% narrower than by G₀W₀ in our tests."], "structure": {"cell": {"a": 5.412, "b": 7.226, "c": 7.145, "alpha": 87.62, "beta": 77.6, "gamma": 84.26}, "sites": [["Sb", "2i", 0.0843, 0.2386, 0.2496], ["P", "2i", 0.2735, 0.8032, 0.3289], ["O", "2i", 0.054, 0.7263, 0.4664], ["O", "2i", 0.2885, 0.0099, 0.3263], ["F", "2i", 0.1126, 0.5476, 0.8038], ["F", "2i", 0.1801, 0.9138, 0.7432], ["F", "2i", 0.2277, 0.1845, -0.0064], ["F", "2i", 0.2657, 0.7388, 0.1315], ["F", "2i", 0.3512, 0.3724, 0.2778], ["F", "2i", 0.4781, 0.2862, 0.6314]], "relaxed_in": "r²SCAN+rVV10", "starting_structure": "a calculated one from the Materials Project"}, "values": {"sites": {"Sb": {"isomer_shift_mm_per_s": 9.82, "quadrupole_coupling_mm_per_s": 3.06, "Vzz_1e21_V_per_m2": -6.99, "asymmetry": 0.71, "Vzz_axis": "towards a neighbouring F"}}}, "ground_state": {"method": "r²SCAN+rVV10", "program": "dft", "energy_above_hull_meV_per_atom": 0, "magnetic_order": "none"}, "notes_on_the_results": {"notes": ["By Löwdin's projections, Sb's valence shell holds 0.88 s and 1.50 p electrons, of which the p orbital along the axis of Vzz holds 0.48 electrons, and the two across it 0.51 each on average. These counts move charge from anions to cations, so they compare only between sites with like neighbours, and to about 0.03 electron. In our tests an imbalance of under 0.2 electron followed the gradient poorly. In a few test crystals an s electron was worth about −19 mm/s of shift, and a p electron +1."]}, "run_times": {"this_property": ["r²SCAN+rVV10 single point with electric field gradients (20 atoms, 160 k-points): 13 s on 16 vCPUs (AMD EPYC).", "r²SCAN+rVV10 single point (20 atoms, 160 k-points): 18 s on 16 vCPUs (AMD EPYC).", "Together these used 8.3 vCPU-minutes."]}}